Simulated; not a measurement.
{"subject": "Diffusion of one Ga adatom on Au(111)", "series": ["Adatoms on Au(111), in which the adatom changes", "Ga adatoms on metals' close-packed faces, in which the substrate's metal changes"], "substrate": "The cell has Au₆₄ and one adatom, in 11.60 × 11.60 Å at 60°, and is 22.6 Å high. It was cut from the fcc crystal (a = 4.101 Å in r²SCAN+rVV10), with close-packed rows along x, and its lowest 32 atoms are held. The clean slab was relaxed in each semilocal method, also from one random shake, which found nothing lower by over 0.02 eV. No other reconstruction was tried, whatever the real face does.", "method": {"r²SCAN+rVV10": "Plane-wave PAW in the DFT code, with a cutoff of 450 eV (the middle of a smooth one), 3 × 3 k-points centred on Γ, Gaussian smearing of 0.15 eV extrapolated to zero, and a dipole correction. Sites and saddles were run without spin, unless a test of each found a lower magnetic state. Each site and saddle is converged to 0.03 eV/Å on DFT's own forces, and each saddle's DFT curvature along its path is negative or nearly zero, unless a doubt says otherwise. Forces had an SCF tolerance of 1e-6 eV an atom, which is looser than the default. Each energy had the default, and the program's search for lower electronic states.", "PBEsol": "Converged in the same way at its own lattice constant (-0.4%), with a cutoff of 420 eV. r²SCAN+rVV10's points didn't give its barriers, so it had a search of its own, from those paths.", "RPBE": "Converged in the same way at its own lattice constant (+2.4%), with a cutoff of 420 eV. r²SCAN+rVV10's points didn't give its barriers, so it had a search of its own, from those paths.", "search": "The learned potential PET-MAD-S v1.6.0, corrected to this case's 35 r²SCAN+rVV10 points, proposed the structures. From 6 unlike places it found 2 sites and traced 2 paths between sites, and 4 exchanges with one surface atom, of which DFT followed the lowest if it came within about 0.6 eV of the hops. Every energy here is DFT's, but which sites a saddle joins, and the stability of each point in other directions, rest on that corrected potential.", "left_out": "The energies have no zero-point or thermal part, and no spin–orbit coupling. The cell is neutral, and the surface has no defects but those named."}, "known_errors": ["Against 87 measured barriers on flat faces, mostly of metals, r²SCAN+rVV10's median error is 26% (0.08 eV), more often too high than too low, which misses our mark of 20%. Between cases that share an adatom or a substrate and differ by over 0.1 eV, it has the right order in 169 of 186 pairs, with a mean error of 47% of the mean difference. The measurements have errors too, and those of different laboratories sometimes differ severalfold. On the 67 that all three have, the median errors are 25% in r²SCAN+rVV10, 26% in PBEsol and 19% in RPBE.", "Against 26 measured adsorption energies of metal atoms, nearly all on metals, r²SCAN+rVV10's median error is 26% (0.53 eV; always guessing the measured median gives 15%), and it binds too strongly in 21. That misses our mark of 10%.", "A harder search from other starts, begun on another potential, was made for 24 random cases of this sort. It changed none of 31 barriers by over 0.03 eV, and 2 more had a value in only one of the searches. Rearranged structures are only met by chance, and it met one over 0.1 eV below the usual search's lowest in 1 of those cases. In one its lowest site was 1.6 eV (20%) higher.", "In 15 random cases on flat metals, two more layers with a finer k-mesh and more vacuum changed barriers by a mean of 0.01 eV (2% of their mean size) and at most 0.03 eV, and adsorption energies by a mean of 0.04 eV (1% or less of their mean size) and at most 0.14 eV. In 1 case the larger cell gave no barrier. In one more the two cells' lowest sites were unlike structures, 2.8 eV apart.", "In 11 random cases on flat metals, a wider cell changed barriers by a mean of 0.01 eV (3% of their mean size) and at most 0.07 eV, and adsorption energies by a mean of 0.04 eV (1% of their mean size) and at most 0.11 eV. In one more the two cells' lowest sites were unlike structures, 1.1 eV apart."], "meanings": "An adsorption energy is from the clean slab and the free atom, and is negative where the atom binds. A barrier for hopping is the highest saddle on the lowest route that was found from the adatom's lowest site to a copy of it, less that site's energy. A structure counts as rearranged, and not as a site, if an atom of the slab has left its place, or if the adatom lies over 2 Å below where it would touch the slab from above (by covalent radii). In an exchange the adatom takes a surface atom's place, and that atom becomes the adatom. Its barrier also counts from the lowest site.", "doubts": ["Some of these results are doubtful; see the notes after them."], "energies_eV": {"barrier for hopping, in the easiest direction": {"r²SCAN+rVV10": 0.09, "PBEsol": 0.098, "RPBE": 0.053}, "barrier for exchange with a surface atom": {"r²SCAN+rVV10": 0.393, "PBEsol": 0.522, "RPBE": 0.231}, "adsorption energy": {"r²SCAN+rVV10": -3.037, "PBEsol": -3.165, "RPBE": -2.34}}, "agreement_between_methods": ["The barrier for hopping spans 0.045 eV among these 3 methods, or 56% of their mean size.", "The adsorption energy spans 0.825 eV among these 3 methods, or 29% of their mean size.", "Of the easiest hop and exchange, the easiest hop is lower in r²SCAN+rVV10, PBEsol and RPBE.", "They agree on the sign of each energy that more than one of them gives."], "rates_per_second": {"about": "At 25, 100, 250 and 400 °C, for crossing one copy of that saddle from the site that its barrier counts from, by transition-state theory with no tunnelling or recrossing. Every method takes r²SCAN+rVV10's prefactors, which treat the adatom alone, on a held slab, as a quantum harmonic oscillator. The prefactors haven't been checked against measurements, and an error of 0.1 eV in a barrier changes a rate 49-fold at 25 °C and 5.6-fold at 400 °C.", "hopping, in the easiest direction": {"prefactor": "1.7e12, 1.7e12, 1.7e12, 1.7e12 (from vibrations of 2.4, 2.4 and 3.9 THz at the site, and 3.3 and 4.0 THz across the saddle)", "note": "The barrier is under 3 kT from 25 °C in RPBE, and from 100 °C in r²SCAN+rVV10, and from 250 °C in PBEsol. The motion is then no longer by separate hops, and the rate is only a scale.", "r²SCAN+rVV10": "5.2e10, 1.1e11, 2.4e11, 3.7e11", "PBEsol": "3.8e10, 8.2e10, 2.0e11, 3.2e11", "RPBE": "2.2e11, 3.3e11, 5.3e11, 7.0e11", "fastest_over_slowest": "5.8, 4.1, 2.7, 2.2"}, "exchange with a surface atom": {"prefactor": "1.7e12, 1.7e12, 1.7e12, 1.7e12 (assumed to be that for hopping in the easiest direction, so these rates may be tenfold off or more)", "r²SCAN+rVV10": "3.9e5, 8.5e6, 2.8e8, 2.0e9", "PBEsol": "2.6e3, 1.5e5, 1.6e7, 2.1e8", "RPBE": "2.2e8, 1.3e9, 1.0e10, 3.2e10", "fastest_over_slowest": "8.3e4, 8.5e3, 6.4e2, 1.5e2"}}, "routes_in_r²SCAN+rVV10": {"barrier for hopping, in the easiest direction": "Routes of this height span the whole plane. On the corrected potential one of them has 2 moves, of 1.7 and 1.7 Å, and advances by (-1.4, -2.5) Å.", "barrier for exchange with a surface atom": "On the corrected potential the Au atom that is pushed out ends 2.8 Å from where the adatom was."}, "sites_and_saddles_in_r²SCAN+rVV10": {"lowest site": {"place": "an fcc hollow (above no atom of the second layer)", "nearest_neighbours_A": "3 Au at 2.59", "height_over_the_clean_slab's_outermost_atom_A": 1.95, "most_displaced_atom_of_the_slab": "Au, by 0.09 Å", "adatom's_Bader_charge_e": 0.54, "adatom's_Hirshfeld_moment_muB": 0.0, "change_in_the_work_function_eV": -0.24, "atoms_around_the_adatom_A": "Ga 0.00 0.00 0.00; Au 1.52 -0.88 -1.91; Au 0.00 1.75 -1.91; Au -1.52 -0.88 -1.91; Au 0.00 -3.36 -1.94; Au 2.91 1.68 -1.94; Au -2.91 1.68 -1.94"}, "saddle of the hop": {"energy_over_the_lowest_site_eV": 0.09, "place": "a bridge", "nearest_neighbours_A": "2 Au at 2.53", "height_over_the_clean_slab's_outermost_atom_A": 1.97, "most_displaced_atom_of_the_slab": "Au, by 0.15 Å", "adatom's_Bader_charge_e": 0.54, "adatom's_Hirshfeld_moment_muB": 0.0, "change_in_the_work_function_eV": -0.26, "adatom's_rough_share_of_the_motion_along_the_path": 0.94, "atoms_around_the_adatom_A": "Ga 0.00 0.00 0.00; Au -0.74 -1.42 -1.96; Au 0.86 1.35 -1.96; Au -2.08 1.20 -1.91; Au 2.19 -1.27 -1.93; Au -3.60 -1.30 -1.97; Au -0.67 3.76 -1.97"}, "saddle of the exchange": {"energy_over_the_lowest_site_eV": 0.393, "nearest_neighbours_A": "1 Au at 2.39, 2 Au at 2.50", "height_over_the_clean_slab's_outermost_atom_A": 0.68, "most_displaced_atom_of_the_slab": "Au, by 2.28 Å, with its neighbours 1 Ga at 2.39, 1 Au at 2.69, 1 Au at 2.70 Å", "adatom's_Bader_charge_e": 0.78, "adatom's_Hirshfeld_moment_muB": 0.0, "change_in_the_work_function_eV": -0.22, "adatom's_rough_share_of_the_motion_along_the_path": 0.96, "atoms_around_the_adatom_A": "Ga 0.00 0.00 0.00; Au -1.81 -1.08 1.13; Au 0.87 2.24 -0.66; Au 2.38 -0.41 -0.66; Au -2.01 2.04 -0.67; Au 0.79 -2.82 -0.68; Au -0.61 1.24 -3.02; Au 0.80 -1.20 -3.02; Au -3.65 -0.38 -0.72; Au -2.12 -3.01 -0.73; Au -2.04 -1.21 -3.01; Au 2.28 1.29 -3.07"}, "end of the exchange": {"nearest_neighbours_A": "1 Au at 2.41, 2 Au at 2.56, 2 Au at 2.65", "height_over_the_clean_slab's_outermost_atom_A": -0.17, "most_displaced_atom_of_the_slab": "Au, by 1.94 Å, with its neighbours 1 Ga at 2.41, 1 Au at 2.70, 1 Au at 2.71 Å", "place": "in the place of the atom that it pushed out", "adatom's_Bader_charge_e": 0.83, "adatom's_Hirshfeld_moment_muB": 0.0, "change_in_the_work_function_eV": -0.19, "atoms_around_the_adatom_A": "Ga 0.00 0.00 0.00; Au -1.41 -0.80 1.78; Au 2.54 -0.26 0.22; Au 1.04 2.33 0.21; Au 0.97 -1.10 -2.20; Au -0.47 1.40 -2.20; Au 0.96 -2.73 0.17; Au -1.89 2.20 0.18; Au -1.90 -1.09 -2.14; Au -1.98 -2.90 0.17; Au -3.51 -0.26 0.16; Au 2.45 1.42 -2.22"}, "other site 1": {"energy_over_the_lowest_site_eV": 0.032, "place": "an hcp hollow (above an atom of the second layer)", "nearest_neighbours_A": "3 Au at 2.59", "height_over_the_clean_slab's_outermost_atom_A": 1.94, "most_displaced_atom_of_the_slab": "Au, by 0.10 Å", "adatom's_Bader_charge_e": 0.56, "adatom's_Hirshfeld_moment_muB": 0.0, "change_in_the_work_function_eV": -0.25, "atoms_around_the_adatom_A": "Ga 0.00 0.00 0.00; Au 0.00 -1.76 -1.89; Au 1.53 0.88 -1.90; Au -1.53 0.88 -1.89; Au 2.90 -1.68 -1.93; Au -2.90 -1.68 -1.93; Au 0.00 3.35 -1.93"}}, "in_the_other_searches": {"PBEsol": {"lowest site": {"place": "an fcc hollow (above no atom of the second layer)", "nearest_neighbours_A": "3 Au at 2.58", "size_of_the_adatom's_moment_muB": 0.0}, "saddle of the easiest hop": {"place": "a bridge", "nearest_neighbours_A": "2 Au at 2.52", "size_of_the_adatom's_moment_muB": 0.0}}, "RPBE": {"lowest site": {"place": "an fcc hollow (above no atom of the second layer)", "nearest_neighbours_A": "3 Au at 2.70", "size_of_the_adatom's_moment_muB": 0.0}, "saddle of the easiest hop": {"place": "a bridge", "nearest_neighbours_A": "2 Au at 2.64", "size_of_the_adatom's_moment_muB": 0.0}}}, "clean_surface": {"work_function_eV": {"r²SCAN+rVV10": 5.18, "PBEsol": 5.23, "RPBE": 4.95}, "top_layer's_d_band_centre_from_the_Fermi_level_eV": {"r²SCAN+rVV10": {"Au": -3.71}}}, "free_atom": {"moment_muB": {"r²SCAN+rVV10": 1.0, "PBEsol": 1.0, "RPBE": 1.0}}, "notes_on_the_results": {"doubts": ["The separate search in RPBE gave a lower barrier for exchange with a surface atom. Its saddle isn't quite r²SCAN+rVV10's, so the difference may be a missed path's, and not the functional's."]}, "run_times": ["r²SCAN+rVV10 relaxation of a bulk metal in the DFT code (1 atoms): 8 s on 8 vCPUs (AMD EPYC).", "r²SCAN+rVV10 relaxation of a clean slab (64 atoms): 400 s on 16 vCPUs (AMD EPYC).", "search for sites and paths on the learned potential PET-MAD-S v1.6.0 (65 atoms): 125 s on 8 vCPUs (AMD EPYC).", "r²SCAN+rVV10 single points that steer the search in the DFT code, 6 runs (65 atoms): 10 to 31 s each on one H100.", "search for sites and paths on the learned potential PET-MAD-S v1.6.0, corrected to the DFT points so far, 12 runs (65 atoms): 182 to 906 s each on 8 vCPUs (AMD EPYC, Intel Xeon).", "r²SCAN+rVV10 points that settle a minimum, and its search for lower states, in the DFT code, 3 runs (65 atoms): 42 to 55 s each on one H100.", "r²SCAN+rVV10 points that settle a saddle, and its search for lower states, in the DFT code, 5 runs (65 atoms): 40 to 84 s each on one H100.", "r²SCAN+rVV10 single point of a clean slab, with the search for lower states, in the DFT code (64 atoms): 299 s on 16 vCPUs (AMD EPYC).", "r²SCAN+rVV10 states of a free atom in the DFT code (1 atoms): 423 s on 8 vCPUs (Intel Xeon).", "r²SCAN+rVV10 single points for the adatom's vibrations in the DFT code, 2 runs (65 atoms): 22 s each on one H100.", "PBEsol relaxation of a bulk metal in the DFT code (1 atoms): 7 s on 8 vCPUs (AMD EPYC).", "PBEsol relaxation of a clean slab, 2 runs (64 atoms): 18 to 185 s each on 16 vCPUs (AMD EPYC).", "PBEsol single point of a clean slab, with the search for lower states, in the DFT code (64 atoms): 193 s on 16 vCPUs (AMD EPYC).", "PBEsol states of a free atom in the DFT code (1 atoms): 41 s on 8 vCPUs (AMD EPYC).", "PBEsol points that settle a minimum, and its search for lower states, in the DFT code, 3 runs (65 atoms): 22 to 30 s each on one H100.", "PBEsol points that settle a saddle, and its search for lower states, in the DFT code, 4 runs (65 atoms): 33 to 57 s each on one H100.", "PBEsol single points that steer the search in the DFT code, 2 runs (65 atoms): 9 to 23 s each on one H100.", "RPBE relaxation of a bulk metal in the DFT code (1 atoms): 7 s on 8 vCPUs (AMD EPYC).", "RPBE relaxation of a clean slab, 2 runs (64 atoms): 19 to 195 s each on 16 vCPUs (AMD EPYC).", "RPBE single point of a clean slab, with the search for lower states, in the DFT code (64 atoms): 187 s on 16 vCPUs (AMD EPYC).", "RPBE states of a free atom in the DFT code (1 atoms): 42 s on 8 vCPUs (AMD EPYC).", "RPBE points that settle a minimum, and its search for lower states, in the DFT code, 3 runs (65 atoms): 27 to 30 s each on one H100.", "RPBE points that settle a saddle, and its search for lower states, in the DFT code, 5 runs (65 atoms): 36 to 71 s each on one H100.", "RPBE single points that steer the search in the DFT code, 4 runs (65 atoms): 11 to 18 s each on one H100."]}